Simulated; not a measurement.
{"formula": "RbGeH", "space_group": "P2_1/m", "property": "electric field gradients and quadrupole couplings", "method": {"name": "r²SCAN+rVV10", "program": "dft", "known_error": "In our tests on 74 crystals, 83 quadrupole couplings of various elements lay typically 10% from the measured ones, and within 25% four times in five, though small ones can be far off."}, "notes": ["The gradients are for atoms at rest. Vzz is the tensor's principal value of largest size. A coupling is the size of eQVzz/h, for the isotope's tabulated quadrupole moment Q (Stone, IAEA, INDC(NDS)-0833, 2021).", "Our tests had no ²H."], "caution": "Some of these results are doubtful; see the notes after them.", "structure": {"cell": {"a": 5.319, "b": 4.159, "c": 7.114, "beta": 110.43}, "sites": [["Rb", "2e", 0.1665, 0.25, 0.3012], ["Ge", "2e", 0.4235, 0.25, 0.8817], ["H", "2e", 0.1328, 0.25, 0.9024]], "relaxed_in": "r²SCAN+rVV10", "starting_structure": "a calculated one from the Open Quantum Materials Database"}, "values": {"sites": {"Rb": {"Vzz_1e21_V_per_m2": 2.4, "asymmetry": 0.81, "Vzz_axis": "along b", "isotope": "87Rb", "quadrupole_coupling_size_MHz": 7.75, "highest_NQR_line_MHz": 4.28}, "Ge": {"Vzz_1e21_V_per_m2": -8.18, "asymmetry": 0.27, "isotope": "73Ge", "quadrupole_coupling_size_MHz": 38.7, "highest_NQR_line_MHz": 6.42}, "H": {"Vzz_1e21_V_per_m2": 1.02, "asymmetry": 0.03, "isotope": "2H", "quadrupole_coupling_size_MHz": 0.071, "highest_NQR_line_MHz": 0.053}}}, "ground_state": {"method": "r²SCAN+rVV10", "program": "dft", "energy_above_hull_meV_per_atom": 4, "magnetic_order": "none"}, "notes_on_the_results": {"notes": ["Where the asymmetry is near 1, Vzz's sign and axis say little.", "The remaining notes are on the crystal's structure and ground state.", "At its size, the gap in r²SCAN+rVV10 is typically 20 to 40% too narrow, by our tests, and can be under half the real one."]}, "run_times": {"this_property": ["r²SCAN+rVV10 single point with electric field gradients (6 atoms, 270 k-points): 15 s on 4 vCPUs (Intel Xeon)."]}}